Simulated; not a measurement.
{"formula": "Sc4Au2In5", "space_group": "P2/m", "property": "Mössbauer parameters", "of": {"nucleus": "197Au"}, "method": {"name": "r²SCAN", "program": "dft", "known_error": "Those of linear gold(I) were 11 to 38% too small, and those of square-planar gold(III) up to 1.9 mm/s off, most of all where the measured one is near zero."}, "notes": ["Spin–orbit coupling is left out, which can move the gradients at and beside Au and In. In our tests it moved some heavy elements' by next to nothing, and Bi's in Bi₂Se₃ by over half.", "Where the asymmetry is near 1, the signs and Vzz's axis say little.", "The line was fitted to shifts from −1.47 to +2.45 mm/s, so one outside that range may be further off."], "values": {"sites": {"Au": {"isomer_shift_mm_per_s": null, "quadrupole_splitting_mm_per_s": 2.43, "Vzz_1e21_V_per_m2": 20.5, "asymmetry": 0.86, "Vzz_axis": "along b"}}}, "structure": {"cell": {"a": 7.602, "b": 3.364, "c": 9.453, "beta": 94.36}, "sites": [["Sc", "2m", 0.2761, 0, 0.5694], ["Sc", "2m", 0.3071, 0, 0.1365], ["Au", "2n", 0.4198, 0.5, 0.362], ["In", "1b", 0, 0.5, 0], ["In", "2n", 0.0366, 0.5, 0.3287], ["In", "2n", 0.3431, 0.5, 0.8604]], "relaxed_in": "r²SCAN", "starting_structure": "a calculated one from the Alexandria database"}, "ground_state": {"method": "r²SCAN", "program": "dft", "energy_above_hull_meV_per_atom": 27, "magnetic_order": "none"}, "notes_on_the_results": {"notes": ["The parameters are for atoms at rest. Velocities are for the γ ray of 77.3 keV. The splitting has the sign of eQVzz, for the ground level's tabulated quadrupole moment Q of +547 mb (Stone, IAEA, INDC(NDS)-0833, 2021).", "At Au the isomer shift comes out as +5.61 mm/s.", "By Löwdin's projections in the DFT code, Au's d orbitals hold 9.55 electrons, and dxy + dx²−y² − (dxz + dyz)/2 − dz² is −0.04, with z along the axis of Vzz. These counts move charge from anions to cations, so they compare only between sites with like neighbours, and to about 0.03 electron. A positive imbalance makes Vzz more positive, but uneven p orbitals, which aren't counted, often outweigh it.", "The isomer shift is against a source in Pt, from the density at the nucleus by a straight line that is fitted to the measured shifts of 12 sites. It misses those by nearly a fifth of their range, so the shift isn't given as a value."]}, "run_times": {"this_property": ["r²SCAN single point with electric field gradients (11 atoms, 780 k-points): 40 s on 4 vCPUs (AMD EPYC).", "r²SCAN single point with electric field gradients on a coarser k-mesh as a check (11 atoms, 360 k-points): 80 s on 4 vCPUs (Intel Xeon).", "r²SCAN single point (11 atoms, 360 k-points): 28 s on 16 vCPUs (Intel Xeon).", "Together these used 15 vCPU-minutes."]}}